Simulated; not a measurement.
{"formula": "GaN", "space_group": "P6_3mc", "property": "relaxed structure and ground state", "method": {"name": "r²SCAN+D4", "program": "dft", "in_general": "The crystal is relaxed with density functional theory in a plane-wave PAW code, using r²SCAN+D4, with spin. That is r²SCAN, a meta-GGA functional, with the D4 correction for dispersion forces. DFT starts from a learned potential's guess (PET-MAD or PET-OMat) where that lies near the starting structure, and from the starting structure too where the guess goes far. A few collinear magnetic orders are tried wherever a moment survives, and the relaxation keeps the starting symmetry unless such an order lowers it. All this is at 0 K, for perfectly ordered crystals, without zero-point energy, spin–orbit coupling or a Hubbard U. D4 adds an attraction between pairs of atoms, whose strength goes by their elements, their numbers of neighbours and their estimated charges, and a term for triples. For many elements the pairs' strength can change abruptly with the number of neighbours, which put steps of up to 40 meV per atom in the energies of their measured crystals as we scaled the cells. Such steps turned up with Be, Na, Mg, K, Ca, Cr, Mn, Fe, Co, Ni, Rb, Sr, Tc, Ru, Pd, In, Sn, Cs, Ba, Eu, Re, Os, Tl and Pb, though seldom with some of them. Smaller ones, of up to about 7 meV per atom, also turned up with some of the other elements, most often Mo and W."}, "structure": {"cell": {"a": 3.173, "c": 5.166}, "sites": [["Ga", "2b", "1/3", "2/3", 0], ["N", "2b", "1/3", "2/3", 0.3768]], "relaxed_in": "r²SCAN+D4", "starting_structure": "a calculated one from the Materials Project", "before_relaxation": {"space_group": "P6_3mc", "cell": {"a": 3.189, "c": 5.192}, "sites": [["Ga", "2b", "1/3", "2/3", 0], ["N", "2b", "1/3", "2/3", 0.3768]]}}, "values": {"volume_Å3_per_atom": 11.26, "density_g_per_cm3": 6.18, "formation_energy_eV_per_atom": -0.721, "band_gap_eV": 2.42, "least_direct_gap_eV": 2.42, "magnetic_order": "none"}, "notes_on_the_results": {"notes": ["Relaxed GaN: space group P6_3mc, 4 atoms in the primitive cell, 11.26 Å³ per atom, 6.18 g/cm³", "Neighbours: Ga has 4 N (3 at 1.94 and 1 at 1.95 Å) [GaN₄ tetrahedron]. N has 4 Ga (3 at 1.94 and 1 at 1.95 Å). The shortest Ga–Ga distance is 3.17 Å.", "Formation energy: −0.721 eV per atom, from α-Ga (space group Cmce) and N₂ molecules.", "Magnetism: no moments survive from a start with parallel spins.", "Band gap (r²SCAN+D4): 2.42 eV, direct, at Γ."]}, "run_times": {"this_calculation": ["r²SCAN+D4 single point, 2 runs (4 atoms): 5 s (245 k-points, spin-polarised) and 9 s (1,008 k-points) on 4 vCPUs (Intel Xeon).", "r²SCAN+D4 relaxation (4 atoms, 245 k-points, 5 steps): 7 s on 4 vCPUs (Intel Xeon).", "r²SCAN+D4 single point with band energies, 2 runs (4 atoms, 245 k-points): 2 s (bands at 3 k-points) and 7 s (bands at 125 k-points) on 4 vCPUs (Intel Xeon).", "Together these used 2.0 vCPU-minutes."]}}